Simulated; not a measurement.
{"formula": "ScZn3", "space_group": "Cmcm", "property": "optical response and colour of a metal", "method": {"name": "r²SCAN", "program": "dft", "known_error": "In our tests on 21 metals, its reflectance near 633 nm missed the measured one by 4 percentage points in the median, but by 19 to 28 in copper, TiN and AuAl₂, and in an earlier test by 38 in VN."}, "notes": ["The spectrum is that of independent particles, without local fields or spin–orbit coupling. The free electrons' damping isn't calculated, but taken as 0.1 eV. The transitions between bands are smeared by 0.1 eV, and their lifetimes, which would smooth peaks and dips, are left out.", "A reflectance is a flat surface's at normal incidence, and the colour is that of its mirror reflection in daylight. They and ε are means over polarisations. The film is free-standing and has that mean ε, and the sunlight is AM1.5G. The sphere is far smaller than the wavelength, and a value for a range is a mean over photon energy.", "The lowest plasmon is taken as the first energy at which ε₁ rises through zero with an ε₂ under 2, or under 5 if that zero is sharp. The strongest peak of energy loss can lie far higher. Over 8 eV ε₁ often grazes zero, so the plasmon can be many eV wide, and another zero could have counted. Its energy hasn't been tested against measurement."], "caution": "The crystal's structure or ground state is in some doubt; see the notes after the results.", "structure": {"cell": {"a": 4.165, "b": 9.732, "c": 6.396}, "sites": [["Sc", "4c", 0, 0.0853, 0.25], ["Zn", "4c", 0, 0.794, 0.25], ["Zn", "8f", 0, 0.3753, 0.0542]], "relaxed_in": "r²SCAN", "starting_structure": "a calculated one from the Alexandria database"}, "values": {"unscreened_plasma_energy_of_free_electrons_eV": 4.47, "least_unscreened_plasma_energy_over_polarisations_eV": 3.9, "polarisation_of_plasmon_and_onset": "along a", "lowest_plasmon_eV": 13.25, "interband_onset_eV": null, "reflectance_percent": {"450 nm": 53, "550 nm": 59, "633 nm": 59, "650 nm": 59}, "permittivity_at_633_nm": {"ε1": -4.0, "ε2": 22}, "interband_ε2": {"0.5 eV": 37, "0.75 eV": 39, "1 eV": 35, "1.25 eV": 36, "1.5 eV": 28, "2 eV": 21, "3 eV": 10, "5 eV": 11}, "plasmonic_quality_−ε1/ε2_at_633_nm": 0.18, "colour_CIELAB": {"L*": 81, "a*": -1, "b*": 4, "C*": 4}, "sunlight_absorbed_by_an_opaque_piece_percent": 39, "daylight_through_a_10_nm_film_percent": 22, "width_of_hyperbolic_range_eV": 0.0, "absorption_of_a_small_sphere_in_water_um2_per_um3": {"400 to 700 nm": 17, "700 to 1350 nm": 4.8}, "mean_interband_ε2_from_800_to_2500_nm": 36}, "ground_state": {"method": "r²SCAN", "program": "dft", "energy_above_hull_meV_per_atom": 5, "magnetic_order": "none"}, "notes_on_the_results": {"notes": ["The free electrons' plasma energy is 4.47 eV (4.9 along a, 3.9 along b and 4.5 along c). The plasmon is given for light polarised along a, where the crystal conducts best. That polarisation's ε₁ first rises through zero at 1.09 eV, but with an ε₂ of 28 that is too damped to count as a plasmon. The lowest zero that is sharp, or has little loss, is the plasmon at 13.25 eV.", "Up to 8 eV, the mean ε₂ of the transitions between bands has local peaks of 46 at 0.8 eV and 13 at 4.0 eV. For light polarised along a, the ε₂ of the transitions between bands is already over 1 at 0.3 eV, the lowest energy that is looked at, so no onset is given. A clear window, in which it stays under 1 just above the plasmon, is looked for only where the plasmon lies under 5 eV.", "At 633 nm, by axis, ε is −5.6 + 16i along a, −8.9 + 28i along b and 2.4 + 22i along c. Depending on the polarisation, it reflects 58% along a, 65% along b and 53% along c, a contrast of 12 points.", "Between 0.5 and 5 eV, a small sphere of it in water absorbs with its most prominent peak at 3.44 eV, where its cross-section for each volume is 36 μm² per μm³ and ε is −3.2 + 7.9i for the polarisation that absorbs most. By 5 eV that cross-section has risen further, to 47. The sphere's plasmon needs ε₁ near −3.5 and a small ε₂.", "From 2.53 eV to 3.78 eV, ε₁ is negative for one polarisation and positive for another, and that is the widest of several such stretches. But to count as hyperbolic it has to be larger in size than ε₂ in both, and no such range is 0.05 eV wide. Within that stretch it comes nearest at 3.20 eV, where ε is 6.6 + 13i along a, −2.0 + 6.3i along b and −5.4 + 9.8i along c.", "The remaining notes are on the crystal's structure and ground state.", "The crystal lies 5 meV per atom above another structure of this formula, one built by analogy with a form of LuZn₃, in space group Pnma."]}, "run_times": {"this_property": ["r²SCAN single point with independent-particle optics (8 atoms, 540 k-points, 270-point k-mesh for the optics, 98 bands, k·p interpolation between the k-points): 73 s on 4 vCPUs (AMD EPYC)."]}}